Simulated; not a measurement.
{"formula": "Ca3Fe2W2O12", "space_group": "R3m", "property": "altermagnetism and spin splitting", "method": {"name": "r²SCAN+U (U = 2.5 eV on Fe and 3 eV on W)", "program": "dft", "known_error": "Its classing of a given order agreed with a second analysis for all 137 antiferromagnets in our tests, so it is as sure as the calculated order and structure."}, "notes": ["The values leave out spin–orbit coupling.", "The remaining notes are on the crystal's structure and ground state.", "In our tests on oxides, the gap in r²SCAN with a U missed measured ones by 0.5 eV on average, and was about as often too wide as too narrow.", "r²SCAN+U can choose the wrong magnetic order, or give one to a crystal that really has none."], "values": {"is_altermagnet": false, "largest_spin_moment_within_a_sphere_μB": 4.02}, "structure": {"cell": {"a": 5.48, "c": 27.002}, "sites": [["Ca", "3a", 0, 0, 0], ["Ca", "3a", 0, 0, 0.2501], ["Ca", "3a", 0, 0, 0.5013], ["Fe", "3a", 0, 0, 0.3835], ["Fe", "3a", 0, 0, 0.8781], ["W", "3a", 0, 0, 0.1293], ["W", "3a", 0, 0, 0.6346], ["O", "9b", 0.1665, 0.8335, 0.0943], ["O", "9b", 0.1658, 0.8342, 0.3388], ["O", "9b", 0.1654, 0.8346, 0.5935], ["O", "9b", 0.1773, 0.8227, 0.8444]], "relaxed_in": "r²SCAN+U (U = 2.5 eV on Fe and 3 eV on W)", "starting_structure": "a calculated one from the Materials Project"}, "ground_state": {"method": "r²SCAN+U", "program": "dft", "energy_above_hull_meV_per_atom": 119, "magnetic_order": "antiferromagnetic"}, "notes_on_the_results": {"notes": ["In the calculated order, spins are opposed in 1/3 of the Fe1–Fe2 pairs at 5.38 Å and in 2/3 of the Fe1–Fe1 pairs at 5.48 Å. An element's sites are numbered as they come in the structure. The real crystal's pattern can be another.", "It isn't an altermagnet, since a translation takes one spin's atoms to the other's, which makes the two spins' bands the same at every k-point. None of the orders that were searched is one.", "The remaining notes are on the crystal's structure and ground state.", "Another structure of this formula, one from the Materials Project in space group Pm, lies 50 meV per atom below the crystal."]}}